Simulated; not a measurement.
{"formula": "CsSnS3", "space_group": "P-1", "property": "Mössbauer parameters", "of": {"nucleus": "119Sn"}, "method": {"name": "r²SCAN+rVV10", "program": "dft", "known_error": "In our tests its isomer shifts missed 27 measured ones by 0.12 mm/s on average, and its splittings were typically a quarter off, and too large for tin(II)."}, "notes": ["The parameters are for atoms at rest. Velocities are for the γ ray of 23.87 keV. The splitting has the sign of eQVzz, for the excited level's tabulated quadrupole moment Q of −132 mb (Stone, IAEA, INDC(NDS)-0833, 2021).", "The isomer shift is against CaSnO₃ or SnO₂, from the density at the nucleus by a straight line that is fitted to the measured shifts of 27 sites. How well it ranks similar crystals hasn't been tested.", "Spin–orbit coupling is left out, which can move the gradients at and beside Sn. In our tests it moved some heavy elements' by next to nothing, and Bi's in Bi₂Se₃ by over half.", "The remaining notes are on the crystal's structure and ground state.", "The gap in r²SCAN+rVV10 is typically 20 to 30% too narrow, by our tests."], "structure": {"cell": {"a": 6.794, "b": 7.002, "c": 7.706, "alpha": 94.4, "beta": 115.46, "gamma": 109.41}, "sites": [["Cs", "2i", 0.2342, 0.1845, 0.3703], ["Sn", "2i", 0.2242, 0.5166, 0.9259], ["S", "2i", 0.1695, 0.6109, 0.6066], ["S", "2i", 0.2217, 0.6971, 0.2066], ["S", "2i", 0.3386, 0.2235, 0.9463]], "relaxed_in": "r²SCAN+rVV10", "starting_structure": "a calculated one from the Materials Project"}, "values": {"sites": {"Sn": {"isomer_shift_mm_per_s": 1.22, "quadrupole_splitting_mm_per_s": 0.52, "Vzz_1e21_V_per_m2": -6.22, "asymmetry": 0.12, "Vzz_axis": "at 36° to its shortest bond (to S)"}}}, "ground_state": {"method": "r²SCAN+rVV10", "program": "dft", "energy_above_hull_meV_per_atom": 0, "magnetic_order": "none"}, "notes_on_the_results": {"notes": ["By Löwdin's projections, Sn's valence shell holds 1.16 s and 1.98 p electrons, of which the p orbital along the axis of Vzz holds 0.67 electrons, and the two across it 0.66 each on average. These counts move charge from anions to cations, so they compare only between sites with like neighbours, and to about 0.03 electron. In our tests an imbalance of under 0.2 electron followed the gradient poorly. In a few test crystals an s electron was worth about +3.6 mm/s of shift, and a p electron −0.4."]}, "run_times": {"this_property": ["r²SCAN+rVV10 single point with electric field gradients (10 atoms, 150 k-points): 14 s on 16 vCPUs (AMD EPYC).", "r²SCAN+rVV10 single point (10 atoms, 150 k-points): 12 s on 16 vCPUs (AMD EPYC).", "Together these used 6.9 vCPU-minutes."]}}